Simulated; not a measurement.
{"formula": "YRuZn2", "space_group": "P2_1/m", "property": "relaxed structure and formation energy", "method": {"name": "r²SCAN", "program": "dft", "known_error": "On alloys and other crystals with few anions or none in our tests, it missed measured formation enthalpies by 0.05 eV per atom and volumes by 1.5% on average. Its competing phases and elements may have used any of our builds. Put on one zero, their energies agreed within 0.13 meV per atom in nine of ten, but about one magnetic run in fifty ended in another state."}, "notes": ["A learned potential took the relaxation's first steps, and DFT finished it. No distortion of lower symmetry was looked for, except any that an order of spins or orbitals brings, so the crystal may be unstable against one.", "The hull is built from a list of measured and predicted phases of these elements, in the same method. Most of those were relaxed by a learned potential and then loosely by DFT, which in a few left the potential's cell as it was.", "In our tests the cohesive energies of 22 transition metals missed by 0.4 eV per atom on average, and a compound carries its elements' errors in proportion.", "The states at the Fermi level are averaged over about 0.1 eV.", "The formation energy is relative to hcp Y (ferromagnetic in r²SCAN, unlike the real metal; the moments lower that metal by about 40 meV per Y atom), hcp Ru and hcp Zn.", "Our list of phases has no other structure of this formula, so none was compared."], "structure": {"cell": {"a": 4.441, "b": 6.519, "c": 5.149, "beta": 109.16}, "sites": [["Y", "2e", 0.057, 0.25, 0.1556], ["Ru", "2e", 0.8607, 0.25, 0.6005], ["Zn", "4f", 0.4041, 0.0563, 0.7236]], "relaxed_in": "r²SCAN", "before_relaxation": {"source": "a calculated one from the Alexandria database", "space_group": "P2_1/m", "cell": {"a": 4.472, "b": 6.585, "c": 5.218, "beta": 109.53}, "sites": [["Y", "2e", 0.0604, 0.25, 0.1589], ["Ru", "2e", 0.8564, 0.25, 0.6012], ["Zn", "4f", 0.4019, 0.0556, 0.7269]]}}, "values": {"formation_energy_eV_per_atom": -0.311, "energy_above_hull_meV_per_atom": 63, "cohesive_energy_eV_per_atom": 3.65, "band_gap_eV": 0.0, "states_at_fermi_level_per_eV_per_atom": 0.55, "unenhanced_sommerfeld_coefficient_mJ_per_K2_per_mol_of_atoms": 1.3, "density_g_per_cm3": 7.56, "volume_Å3_per_atom": 17.6, "magnetic_order": "none", "dimensions_of_bonding": 3, "is_polar": false, "nearest_neighbours_Å": {"Zn–Zn": 2.53, "Ru–Zn": 2.61, "Y–Ru": 2.7}, "neighbours": {"Y": "2 Ru at 2.70 and 2.71 Å (145° apart), 10 Zn at 3.02 to 3.34 Å and 2 Y at 3.59 Å [3 more Ru at 3.47 to 3.55 Å]", "Ru": "6 Zn (2 at 2.61, 2 at 2.62 and 2 at 2.64 Å) and 2 Y at 2.70 and 2.71 Å", "Zn": "3 Zn (1 at 2.53, 1 at 2.79 and 1 at 2.80 Å), 3 Ru (1 at 2.61, 1 at 2.62 and 1 at 2.64 Å) and 5 Y at 3.02 to 3.34 Å"}, "shortest_distances_of_other_pairs_Å": {"Ru–Ru": 3.75}, "lowest_mixture_of_other_formulas": [{"formula": "Y2RuZn4", "space_group": "P4/nmm", "share_of_atoms": 0.875, "formation_energy_eV_per_atom": -0.427, "structure_is_by_analogy": true}, {"formula": "Ru", "share_of_atoms": 0.125}], "energy_above_that_mixture_meV_per_atom": 63}, "notes_on_the_results": {"notes": ["No lower state came from starting with parallel or opposed spins."]}, "run_times": {"relaxation_and_ground_state": ["The learned potential PET-MAD, first guess at the structure, which DFT may not use (8 atoms): 9 s on 4 vCPUs (Intel Xeon).", "r²SCAN single point, 8 runs (8 atoms): from 7 s (240 k-points, light settings) to 23 s (224 k-points, spin-polarised, light settings) on 4 vCPUs (AMD EPYC), summing to 1.9 min.", "r²SCAN single point, 5 runs: from 10 s (8 atoms, 630 k-points) to 13 s (16 atoms, 120 k-points, spin-polarised, light settings) on 16 vCPUs (AMD EPYC), summing to 59 s.", "r²SCAN relaxation (8 atoms, 252 k-points, 6 steps): 9 s on 16 vCPUs (AMD EPYC).", "r²SCAN single point with band energies (8 atoms, 320 k-points, bands at 468 k-points): 13 s on 16 vCPUs (AMD EPYC).", "Together these used 30 vCPU-minutes."]}}